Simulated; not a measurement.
{"formula": "HfZr2", "space_group": "Pnma", "property": "Bader charges", "method": {"name": "r²SCAN, with Bader's analysis of the density", "program": "our DFT code", "known_error": "In our tests on over 100 crystals, our DFT code's and VASP's mean charges of an element differed by 0.01 e in the median, and by about 0.3 e at most, in perchlorates, where our DFT code's match a calculation with all the electrons."}, "notes": ["A Bader charge is not an oxidation state: in a salt it's usually smaller, and in an alloy it also counts how the atoms share the space.", "Our own script averages the atoms' charges, and gives any maximum of the density on a bond between two like atoms of a non-metal or metalloid to those atoms.", "Electrons between the atoms, as in an electride, count as an atom's unless the density has a maximum there.", "The values leave out spin–orbit coupling."], "values": {"mean_charges_e": {"Hf": -0.53, "Zr": 0.27}, "mean_basin_volumes_Å3": {"Hf": 26.3, "Zr": 21.5}}, "structure": {"cell": {"a": 5.602, "b": 5.114, "c": 9.683}, "sites": [["Hf", "4c", 0.1701, 0.25, 0.1681], ["Zr", "4c", 0.1606, 0.25, 0.8331], ["Zr", "4c", 0.1679, 0.25, 0.4985]], "relaxed_in": "r²SCAN", "starting_structure": "a calculated one from the Alexandria database"}, "ground_state": {"method": "r²SCAN", "program": "our DFT code", "energy_above_hull_meV_per_atom": 40, "magnetic_order": "none"}, "notes_on_the_results": {"notes": ["The remaining notes are on the crystal's structure and ground state.", "The crystal lies 40 meV per atom above another structure of this formula, one from OQMD in space group P6/mmm."]}, "run_times": {"this_property": ["Our DFT code, r²SCAN single point with Bader charges (12 atoms, 336 k-points): 41 s on 16 vCPUs (Intel Xeon)."]}}